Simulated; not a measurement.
{"step": "Ir(CH2CHCHCH2)* → Ir(CH2CHCCH2)* + H*", "face": "Ir(211)", "about": "Part of a network of reactions for the thermal atomic layer deposition of Ir on itself. The slab was cut from the crystal at rev-vdW-DF2's lattice (a = 3.859 Å), and is 8.5 Å thick, with its lowest 50% of atoms held. It has (111) terraces three atoms wide, between (100) steps. In rev-vdW-DF2's tests of this slab with Cl, CO and an adatom, a finer k-mesh than the energies' moved an energy of adsorption by up to 0.008 eV (0.4%), a wider cell (where the site was the same) by 0.009 eV (0.5%), and more held layers by 0.02 eV (1.2%), where the percentages are of those energies' mean size.", "method": "Plane-wave PAW DFT in our DFT code. rev-vdW-DF2 made the structures and vibrations, from starts that learned potentials proposed, and r²SCAN+rVV10, optB88-vdW and RPBE are single points on those structures. optB88-vdW is close kin to rev-vdW-DF2, so their agreement shows little, and RPBE has no dispersion, so it binds large fragments too weakly. A star marks what is adsorbed. Each fragment is alone in its cell on a clean face, where a film that grows is crowded and rough. Energies are electronic, with no zero-point energy unless they say so. The slab is Ir72, with its lowest 36 atoms held, in a cell of 1.09 nm² by 25 Å, with a dipole correction. Its k-mesh is 2×2 shifted for structures and 3×3 shifted for energies, which are extrapolated from a Gaussian smearing of 0.2 eV. Each energy had a search for lower electronic states. rev-vdW-DF2's also tested for a magnet, and the other methods have spin only where it found one. Wavenumbers are with the slab held still, so by the reduced mass the stretch of a bond to one of its atoms is too low, by up to about half where that atom is much the lighter. Reactants and products are each at their lowest found, and apart, from runs that aren't among those timed here. Atoms count as bonded within 1.22 times the sum of their covalent radii plus 0.1 Å, and hollows of different stacking aren't told apart.", "search": "The learned potential PET-MAD began 18 scans and 40 guesses with the bonds half made, and refined the lowest, which it also tried at 24 other places. Another learned potential climbed from 32 copies of the lowest tops. DFT tried 4 of the lowest paths, and a lower one may exist. Moves between sites and conformers are taken to be faster than the step. One calculator jumped between all these structures, which is the likely cause of any warning on its trajectory's energy.", "known_errors": ["Against 15 barriers of small molecules on Ru, Rh, Ir and NiAl, derived from measurements (three are those of functionals that match molecular beams, one of them RPBE), the mean absolute error was 0.41 eV (46% of the mean size) in rev-vdW-DF2, 0.50 (55%) in r²SCAN+rVV10, 0.35 (39%) in optB88-vdW and 0.16 (18%) in RPBE. On average rev-vdW-DF2 put the 7 from the gas 0.56 eV (77%) too low, the 5 splittings on the surface 0.29 eV (31%) too low and the 3 recombinations 0.28 eV (22%) too high. In rev-vdW-DF2, 29 differences between them of over 0.2 eV (0.87 on average) were 58% off, and 86% had the right sign. So rev-vdW-DF2 missed our pass mark (0.2 eV and 25%, with differences under 50% off and 85% right in sign). RPBE met it. Trends between faces are barely tested. No measured case had a halogen, a precursor or a large ligand, or was on Mo or a silicide.", "In all 26 whole reactions that were checked against tabulated enthalpies (of metal halides, carbonyls and RuO₄), all four methods put the way from the gaseous precursor to the film too far uphill, by a mean 1.6 to 1.9 eV a molecule (47% to 57% of the mean size). Their spread doesn't show this error, and how it's shared among the steps is unknown.", "A random 162 steps were searched again on PET-MAD alone, about three times as hard and from another seed. In rev-vdW-DF2 its top was over 0.1 eV lower (about 14% of a typical barrier) in 24, and that much higher in 11. Only 10 of the lower ones were converged saddles that lead to the products, and those were at most 0.5 eV lower.", "As a test of the program alone, VASP made r²SCAN+rVV10 single points on the same structures for 1099 steps of smaller fragments without spin. Its barriers differed from our DFT code's by a mean 0.004 eV (0.6% of their mean size), and by at most 0.03."], "outcome": "The top is a saddle that was converged on DFT's forces, with a negative curvature along its mode. DFT relaxations from its two sides gave the structures before and after it. Those could stop at 0.05 eV/Å, so either may be a shelf and no true minimum.", "top_above_the_reactants_eV": {"rev-vdW-DF2": 0.75, "r²SCAN+rVV10": 0.71, "optB88-vdW": 0.86, "RPBE": 0.92, "range": "0.21 eV, 26% of their mean size (0.15 eV without RPBE)"}, "reaction_energy_eV": {"rev-vdW-DF2": 0.11, "r²SCAN+rVV10": 0.03, "optB88-vdW": 0.2, "RPBE": 0.27, "range": "0.24 eV, 157% of their mean size (0.17 eV without RPBE)", "signs": "too near zero to tell"}, "rates": {"about": "By transition-state theory, at kT/h over the highest in free energy of the top and the two sides, with no tunnelling, diffusion or count of equivalent paths. Where two fragments meet, a constant is per site, and is to be multiplied by both coverages. The adsorbate's atoms vibrate harmonically on a rigid slab, with imaginary modes and those under 50 cm⁻¹ raised to that, which understates the entropy of what is loosely bound.", "°C": [200, 300, 400], "forward": {"rev-vdW-DF2_zero_point_change_to_the_top_eV": -0.14, "rev-vdW-DF2_prefactor_over_the_top_at_300_°C_per_s": "2.1e+12", "log10_rate_constant_per_s": {"rev-vdW-DF2": [5.8, 7.0, 7.8], "r²SCAN+rVV10": [6.2, 7.3, 8.1], "optB88-vdW": [4.7, 6.0, 7.0], "RPBE": [4.0, 5.5, 6.6], "range": [2.2, 1.8, 1.5], "range_without_RPBE": [1.5, 1.3, 1.1]}}, "backward": {"rev-vdW-DF2_zero_point_change_to_the_top_eV": -0.01, "rev-vdW-DF2_prefactor_over_the_top_at_300_°C_per_s": "7.9e+12", "log10_rate_constant_per_s": {"rev-vdW-DF2": [6.1, 7.3, 8.2], "r²SCAN+rVV10": [5.6, 6.9, 7.9], "optB88-vdW": [5.9, 7.2, 8.1], "RPBE": [6.1, 7.3, 8.2], "range": [0.5, 0.4, 0.3], "range_without_RPBE": [0.5, 0.4, 0.3]}}}, "in_rev-vdW-DF2": {"apart": {"Ir(CH2CHCHCH2)*": "Ir to 5 Ir; C to 1 Ir (×3)", "Ir(CH2CHCCH2)*": "Ir to 5 Ir; C to 1 Ir (×2); C to 2 Ir", "H*": "H to 2 Ir"}, "along_the_path": {"before": {"eV_against_the_top_on_the_structures_mesh": -0.17, "parting_C5–H6_Å": 1.15, "bonded": "Ir to 5 Ir; C to 1 Ir (×2); C to 2 Ir"}, "top": {"eV_against_the_top_on_the_structures_mesh": 0.0, "parting_C5–H6_Å": 1.5, "bonded": "Ir to 5 Ir; C to 1 Ir (×2); C to 2 Ir; H to 1 Ir"}, "after": {"eV_against_the_top_on_the_structures_mesh": -0.64, "parting_C5–H6_Å": 2.95, "bonded": "Ir to 5 Ir; C to 1 Ir (×2); C to 2 Ir; H to 2 Ir"}}, "at_the_top": {"bonds_to_the_slab_Å": {"Ir1–Ir(s)": [2.53, 2.54, 2.6, 2.64, 2.71], "C2–Ir(s)": [2.16], "C5–Ir(s)": [2.12, 2.17], "H6–Ir(s)": [1.68], "C7–Ir(s)": [2.23]}, "own_bonds_Å": {"C2–C5": 1.44, "C5–C7": 1.5, "Ir1–C9": 2.09, "C7–C9": 1.49}, "bader_charge_e": -0.19, "bader_charges_e": {"Ir1": 0.1, "C2": -0.1, "C5": -0.2, "C7": -0.07, "C9": -0.15}, "work_function_eV": {"clean": 5.53, "with_it": 4.79}, "d_band_centre_of_the_bonded_atoms_when_clean_eV": -2.05, "largest_move_of_a_slab_atom_Å": 0.17, "wavenumbers_cm-1": "796i 103 129 146 157 188 228 327 338 407 471 505 559 600 652 734 818 908 946 985 1013 1075 1103 1221 1341 1372 1418 1880 2911 2950 2994 3009 3097", "structure_Å": "Ir1 0.00 0.00 0.76; C2 2.33 4.51 2.15; H3 1.50 4.72 2.82; H4 3.24 5.10 2.32; C5 2.46 3.19 1.60; H6 3.85 2.69 1.80; C7 1.32 2.22 1.64; H8 0.40 2.77 1.92; C9 1.27 0.84 2.19; H10 2.23 0.30 2.18; H11 0.75 0.76 3.16; Ir(s) -1.05 1.12 -1.34; Ir(s) 1.16 -0.66 -1.39; Ir(s) 1.39 1.92 -0.56; Ir(s) -2.46 -0.68 0.06; Ir(s) -0.33 -2.41 0.04; Ir(s) 1.76 4.57 0.06; Ir(s) 3.90 2.67 0.12"}}, "run_times": ["a search for a fragment's poses with the learned potential PET-MAD (83 atoms): 728 s on 16 vCPUs (Intel Xeon).", "a search for a step's saddles with the learned potential PET-MAD (83 atoms): 502 s on 16 vCPUs (AMD EPYC).", "rev-vdW-DF2 search for a saddle and its ends in our DFT code, with the learned potential PET-MAD choosing the steps, 2 runs (83 atoms): 656 to 932 s each on 16 vCPUs (AMD EPYC, Intel Xeon).", "rev-vdW-DF2 relaxation of a slab in our DFT code (72 atoms): 37 s on 16 vCPUs (AMD EPYC).", "rev-vdW-DF2 single point on a slab in our DFT code, with a search for lower electronic states, 3 runs (72 to 83 atoms): 23 to 314 s each on 16 vCPUs (AMD EPYC).", "r²SCAN+rVV10 single point on a slab in our DFT code, with a search for lower electronic states, 2 runs (72 to 83 atoms): 120 to 173 s each on 16 vCPUs (AMD EPYC).", "optB88-vdW single point on a slab in our DFT code, with a search for lower electronic states, 2 runs (72 to 83 atoms): 48 to 68 s each on 16 vCPUs (AMD EPYC).", "RPBE single point on a slab in our DFT code, with a search for lower electronic states, 2 runs (72 to 83 atoms): 37 to 67 s each on 16 vCPUs (AMD EPYC).", "searches for saddles and their ends with a learned potential, and not DFT (83 atoms): 22 s on one shared H100.", "rev-vdW-DF2 force constants of an adsorbate by finite differences in our DFT code, 2 runs (83 atoms): 698 to 863 s each on 16 vCPUs (AMD EPYC)."]}